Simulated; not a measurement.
{"formula": "GaTe", "space_group": "C2/m", "property": "a first look at the phonon spectrum and its stability", "method": {"name": "harmonic phonons in a learned potential, starting from the crystal as relaxed in r²SCAN+rVV10", "program": "the learned potential PET-OMAD", "settings": {"potential": "PET-OMAD"}, "run_in": "PET-OMAD", "by_quantity": ["standard entropy: PET-OMAD, harmonic, on a structure that the potential relaxed and DFT didn't, at 298 K", "heat capacity: PET-OMAD, harmonic, at constant volume, on a structure that the potential relaxed and DFT didn't, at 298 K", "highest phonon at Γ without LO–TO splitting: PET-OMAD, harmonic, on a structure that the potential relaxed and DFT didn't"], "in_general": "The potential, and not DFT, relaxes the crystal. Force constants come from moving each atom in a supercell. A potential has no electric fields or spins, so the LO–TO splitting is missing. In PET-MAD, 14 of 217 non-magnetic crystals known at room temperature have imaginary modes, and nine in ten of the stable ones' entropies lie within 8% of measured ones (CRC Handbook; Robie and Hemingway, 1995). The potential gives the forces, and no DFT is run. Our own scripts relax the crystal, and find the force constants and frequencies at the calculated wavevectors. phonopy interpolates, and the scripts sum over its modes.", "caveats": ["The potential has no electric fields, so a polar insulator's LO–TO splitting is missing, and the top of its spectrum may be too low. PET-OMAD learned no dispersion forces, so the low modes that move whole layers, chains or molecules are unsure."]}, "notes": ["Harmonic phonons in the learned potential PET-OMAD, which learned PBEsol, from moving each atom in a supercell at least 8 Å across. The potential itself relaxed the crystal, to 29.93 Å³ per atom, and every value here is for that structure, which DFT didn't relax. The potential has no electric fields, so a polar insulator's LO–TO splitting is missing, and the top of its spectrum may be too low. PET-OMAD learned no dispersion forces, so the low modes that move whole layers, chains or molecules are unsure.", "Dispersion: every mode's frequency in cm⁻¹ along three lines from Γ, in the reciprocal axes of the conventional cell, up to the wave that doubles the primitive cell. A point with * is interpolated. On a superlattice under 10 Å across, a low mode with * can be off by half or more, as one was in HfVGe."], "values": {"has_no_imaginary_phonon_by_a_learned_potential": true, "lowest_optical_phonon_at_Γ_(negative_if_imaginary)_by_a_learned_potential_in_cm⁻¹": 38, "highest_phonon_at_Γ_without_the_LO_shift_by_a_learned_potential_in_cm⁻¹": 274, "lowest_phonon_among_the_waves_that_double_the_cell_(negative_if_imaginary)_by_a_learned_potential_in_cm⁻¹": 15, "most_imaginary_phonon_(negative_or_0_if_there_is_none)_by_a_learned_potential_in_cm⁻¹": 0, "top_of_the_phonon_spectrum_by_a_learned_potential_in_cm⁻¹": 275, "mean_phonon_frequency_by_a_learned_potential_in_cm⁻¹": 128, "ratio_of_the_lowest_phonon_gap's_upper_edge_to_its_lower_(1_if_there_is_no_gap)_by_a_learned_potential": 1.08, "zero-point_energy_by_a_learned_potential_in_meV_per_atom": 23.7, "vibrational_entropy_at_298_K_by_a_learned_potential_in_J/(K·mol_of_atoms)": 42.1, "harmonic_heat_capacity_at_298_K_by_a_learned_potential_in_J/(K·mol_of_atoms)": 24.0}, "structure": {"cell": {"a": 17.595, "b": 4.084, "c": 10.542, "beta": 105.27}, "sites": [["Ga", "4i", 0.0629, 0, 0.0825], ["Ga", "4i", 0.2604, 0, 0.6987], ["Ga", "4i", 0.3623, 0, 0.5829], ["Te", "4i", 0.0409, 0, 0.3254], ["Te", "4i", 0.3395, 0, 0.3248], ["Te", "4i", 0.345, 0, 0.9481]], "relaxed_in": "r²SCAN+rVV10", "starting_structure": "a measured one from the Crystallography Open Database"}, "notes_on_the_results": {"notes": ["Stability: no mode is imaginary at the wavevectors that were calculated, and the interpolation finds none between them, though it can miss a weak instability to a uniform strain.", "At Γ the optical modes are at 38, 39, 40, 47, 49, 50, 59, 59, 61, 71, 82, 83, 103, 107, 111, 135, 147, 156, 161, 164, 166, 167, 172, 172, 173, 189, 200, 201, 205, 208, 256, 266 and 274 cm⁻¹. The whole spectrum's top is 275 cm⁻¹.", "On the zone's boundary, where a wave doubles the cell, the lowest mode at each point is 15 cm⁻¹ at q = (0, 0, 1/2), 18 cm⁻¹ at q = (1, 0, 0), 20 cm⁻¹ at q = (1, 0, 1/2), 40 cm⁻¹ at q = (1/2, 1/2, 0) and 45 cm⁻¹ at q = (1/2, 1/2, 1/2). The softest has 70% of its kinetic energy on Te and 30% on Ga. Here q is in the reciprocal axes of the conventional cell.", "Branches, with each element's share of their kinetic energy: 15 from 0 to 93 cm⁻¹ (64% Te, 36% Ga); 3 from 100 to 119 cm⁻¹ (94% Te); 15 from 132 to 209 cm⁻¹ (64% Ga, 36% Te); 1 from 254 to 256 cm⁻¹ (97% Ga); 2 from 265 to 275 cm⁻¹ (95% Ga). The widest gap between them spans 45 cm⁻¹. The lowest gap runs from 93 to 100 cm⁻¹, and the frequency of its upper edge is 1.08 times that of its lower edge.", "The mean frequency is 128 cm⁻¹. By element it is 154 for Ga and 101 for Te. At 298 K the root-mean-square displacement along one axis, averaged over all directions, is 0.136 Å for Ga and 0.131 Å for Te. The displacements are rough, since they rest on long waves that slide layers, chains or molecules past one another.", "The zero-point energy is 23.7 meV per atom, and the vibrational free energy, with it, is −50 meV per atom at 298 K, −211 at 600 K and −485 at 1000 K. At 298 K the entropy is 42.1 and the heat capacity at constant volume 24.0 J/(K·mol of atoms), which is 96% of 3R. These leave out anharmonicity, thermal expansion and any part of the electrons or spins.", "Along (ζ, 0, 0), ζ = 0: 0 (×3), 38, 39, 40, 47, 49, 50, 59, 59, 61, 71, 82, 83, 103, 107, 111, 135, 147, 156, 161, 164, 166, 167, 172, 172, 173, 189, 200, 201, 205, 208, 256, 266, 274; ζ = 1/2*: 11, 18, 24, 32, 36, 44, 48, 50, 51, 58, 58, 60, 68, 80, 82, 102, 105, 112, 138, 147, 155, 160, 164, 165, 167, 172, 173, 175, 194, 200, 201, 204, 207, 256, 266, 273; ζ = 1: 18, 25, 28, 34, 41, 44, 47, 50, 52, 57, 59, 60, 64, 78, 81, 102, 103, 113, 141, 148, 154, 159, 163, 164, 167, 173, 174, 177, 199, 199, 201, 204, 205, 255, 267, 272.", "Along (0, ζ, 0), ζ = 0: as above; ζ = 1/2*: 44, 45, 47, 48, 52, 56, 60, 65, 67, 72, 76, 78, 85, 88, 88, 111, 114, 119, 133, 148, 148, 166, 168, 169, 171, 173, 175, 183, 185, 189, 189, 198, 198, 255, 267, 267; ζ = 1: 18, 25, 28, 34, 41, 44, 47, 50, 52, 57, 59, 60, 64, 78, 81, 102, 103, 113, 141, 148, 154, 159, 163, 164, 167, 173, 174, 177, 199, 199, 201, 204, 205, 255, 267, 272.", "Along (0, 0, ζ), ζ = 0: as above; ζ = 1/4*: 10, 12, 25, 30, 34, 42, 48, 50, 52, 59, 60, 61, 68, 82, 82, 103, 104, 112, 139, 148, 155, 161, 164, 166, 167, 172, 172, 175, 192, 200, 201, 204, 209, 255, 266, 273; ζ = 1/2: 15, 19, 23, 28, 38, 40, 49, 50, 54, 59, 61, 61, 64, 80, 82, 102, 103, 113, 141, 149, 154, 161, 164, 166, 167, 172, 172, 177, 195, 200, 202 (×2), 209, 255, 267, 272."]}, "run_times": {"this_calculation": ["The learned potential PET-OMAD, relaxation, and finite-displacement phonons in a supercell (96 atoms, 72 displacements): 23 s on 4 vCPUs (AMD EPYC).", "phonopy, phonon spectrum and thermal properties from given force constants (12 atoms): 3 s on 4 vCPUs (Intel Xeon).", "phonopy, phonon dispersion from given force constants (12 atoms): 1 s on 4 vCPUs (Intel Xeon).", "Together these used 1.8 vCPU-minutes."]}}